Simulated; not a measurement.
{"formula": "V2PdGa", "space_group": "P4/mmm", "property": "orbital make-up of the electronic states", "method": {"name": "r²SCAN, with Löwdin's projections of the states", "program": "our DFT code", "known_error": "In our tests on 61 crystals, our DFT code and VASP agreed within 0.05 eV on a centre and 1 point on a share nine times in ten, but another choice of orbitals often changes a share by 10 to 60% of itself, and typically moves a centre by 0.1 eV, or by 0.3 for an early metal's d and 0.7 for a metal's p."}, "notes": ["Our DFT code projects the states on free atoms' orbitals, made orthogonal by Löwdin's method, and our own script averages over energy, so counts and shares are approximate.", "A shell's centre is the mean energy of the middle 80% of its filled states, over all its element's atoms, and its marks are the means around their 10% and 90% points. Its count includes its share of the bonds, so a formally empty shell has one too.", "Energies are from the Fermi level, and states are counted down to −12 eV, or −17 for V 3d, Ga 4s and Ga 4p. A shell may have gaps between its marks, so its centre is a mean and needn't be a level. Weight in a distant band can pull a mark far out, and the centre too.", "Densities of states are of both spins, and are converged to about 5%, except beside narrow peaks and in dips. Those at the Fermi level are averaged over about 0.1 eV, so beside a steep edge they take in its tail.", "The rest of the states lies in shells that aren't named, such as most elements' outer s, or in no orbital, as between the atoms. Most metals' empty p shells aren't projected on, so their neighbours' counts and shares take in part of that weight.", "The remaining notes are on the crystal's structure and ground state.", "r²SCAN can give a metal moments that are too large, or that the real one lacks, and can choose the wrong order."], "structure": {"cell": {"a": 3.654, "c": 4.26}, "sites": [["V", "2e", 0, 0.5, 0.5], ["Pd", "1a", 0, 0, 0], ["Ga", "1c", 0.5, 0.5, 0]], "relaxed_in": "r²SCAN", "starting_structure": "a calculated one from the Alexandria database"}, "values": {"filled_shells": {"V 3d": {"electrons_per_atom": 3.9, "centre_eV": -1.41, "lower_mark_eV": -3.9, "upper_mark_eV": -0.3}, "Pd 4d": {"electrons_per_atom": 9.2, "centre_eV": -3.73, "lower_mark_eV": -4.9, "upper_mark_eV": -1.7}, "Ga 4s": {"electrons_per_atom": 1.2, "centre_eV": -7.15, "lower_mark_eV": -8.7, "upper_mark_eV": -2.3}, "Ga 4p": {"electrons_per_atom": 2.5, "centre_eV": -3.18, "lower_mark_eV": -5.7, "upper_mark_eV": -0.7}}, "states_at_the_fermi_level_per_eV_per_atom": 0.47, "mean_states_per_eV_per_atom_in_ranges_from_the_fermi_level": {"−1.5 to 0 eV": 1.11, "−0.3 to 0 eV": 0.85, "0 to 0.3 eV": 0.46, "0 to 1.5 eV": 0.46}, "shares_at_the_fermi_level_percent": {"V 3d": 67, "Pd 4d": 13, "Ga 4p": 11, "Ga 4s": 1, "the rest": 8}, "states_at_the_fermi_level_per_eV_per_atom_of_its_element": {"V 3d": 0.63, "Pd 4d": 0.24, "Ga 4s": 0.018, "Ga 4p": 0.21}}, "ground_state": {"method": "r²SCAN", "program": "our DFT code", "energy_above_hull_meV_per_atom": 28, "magnetic_order": "antiferromagnetic"}, "notes_on_the_results": {"notes": ["Within 1.5 eV of the Fermi level the density of states, per eV and atom and averaged over about 0.1 eV, is highest (1.33) at −0.95 eV. It stays above half of that from −2.58 to −0.08 eV, which reaches beyond those 1.5 eV. Within 1.5 eV of the Fermi level it is lowest (0.39) at +1.15 eV."]}, "run_times": {"this_property": ["Our DFT code, r²SCAN single point with density of states (8 atoms, 400 k-points, 2,592-point k-mesh for the density of states, spin-polarised): 19 s on 16 vCPUs (AMD EPYC)."]}}